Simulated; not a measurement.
{"formula": "La5AlSi2", "space_group": "I4/mcm", "property": "phonon-limited electrical resistivity", "method": {"name": "An attempt at harmonic phonons and their coupling to the electrons by linear response in r²SCAN, without spin–orbit coupling", "program": "dft", "known_error": "In our tests, several metals that have been made had an imaginary phonon in PBEsol, and of the 48 that didn't, three had one in r²SCAN."}, "notes": ["The run wasn't on the structure given, but on the one to which it relaxes again in r²SCAN without moments."], "caution": "The crystal's structure or ground state is in some doubt; see the notes after the results.", "structure": {"cell": {"a": 8.096, "c": 14.396}, "sites": [["La", "4c", 0, 0, 0], ["La", "16l", 0.1799, 0.6799, 0.1435], ["Al", "4a", 0, 0, 0.25], ["Si", "8h", 0.3893, 0.8893, 0]], "relaxed_in": "r²SCAN", "starting_structure": "a calculated one from the Alexandria database"}, "values": {"resistivity_300K_microohm_cm": null}, "ground_state": {"method": "r²SCAN", "program": "dft", "energy_above_hull_meV_per_atom": 8, "magnetic_order": "ferromagnetic"}, "notes_on_the_results": {"notes": ["No value is given. The ground state has moments, which a run in PBEsol didn't keep, and this calculation is of the crystal without them.", "In r²SCAN it has an imaginary harmonic phonon, of 6.5i meV at Γ. The crystal may distort, or be held by its atoms' own motion, or the functional may be wrong. In that phonon, La has 100% of the atoms' mean square displacement. That displacement is 93% along c. Of the mean square motion between La and its nearest neighbours (Si, La and Al), 3% is along the bonds and the rest across them.", "The remaining notes are on the crystal's structure and ground state.", "DFT often gives a metal weak moments that the real one lacks, so this one's may not be real."]}, "run_times": {"this_property": ["r²SCAN single point, 2 runs (16 atoms): 17 s (3×3×3 k-mesh) and 51 s (200 k-points) on 4 vCPUs (Intel Xeon).", "r²SCAN relaxation (16 atoms, 5×5×5 k-mesh, 4 steps): 23 s on 16 vCPUs (Intel Xeon).", "r²SCAN DFPT electron–phonon coupling with its ground state, Boltzmann resistivity and Eliashberg equations, stopped early after an imaginary phonon (16 atoms, 108 k-points, 4-point q-mesh): 7.7 min on 60 vCPUs (Intel Xeon).", "Together these used 7.8 vCPU-hours."]}}